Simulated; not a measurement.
{"formula": "Mn2PtSe6", "space_group": "C2/m", "property": "relaxed structure and formation energy", "method": {"name": "r²SCAN+rVV10", "program": "dft", "known_error": "On layered crystals in our tests, it missed measured formation enthalpies by 0.08 eV per atom and volumes by 1.9% on average. Its competing phases and elements may have used any of our builds. Put on one zero, their energies agreed within 0.13 meV per atom in nine of ten, but about one magnetic run in fifty ended in another state."}, "notes": ["A learned potential took the relaxation's first steps, and DFT finished it. No distortion of lower symmetry was looked for, except any that an order of spins or orbitals brings, so the crystal may be unstable against one.", "The values with spin–orbit coupling rest on a further run, with no atom moved and the spins started along c. All the others leave it out.", "The hull is built from a list of measured and predicted phases of these elements, in the same method. Most of those were relaxed by a learned potential and then loosely by DFT, which in a few left the potential's cell as it was.", "In our tests the cohesive energies of 22 transition metals missed by 0.4 eV per atom on average, and a compound carries its elements' errors in proportion.", "A label such as Se1 counts that element's sites, in the structure's order.", "The formation energy is relative to antiferromagnetic δ-Mn (lower in r²SCAN+rVV10 than its usual form), fcc Pt and trigonal Se.", "Our list of phases has no other structure of this formula, so none was compared.", "Its gap is called direct or indirect in the zone of the magnetic cell, which is twice as large as the crystal's primitive cell and folds its bands.", "Its band edges weren't searched for again with spin–orbit coupling, so its gap with that may be too wide. Its two gaps alone don't show whether spin–orbit coupling has inverted the bands.", "r²SCAN+rVV10 can choose the wrong magnetic order, or give one to a crystal that really has none."], "caution": "Some of these results are doubtful; see the notes after them.", "values": {"formation_energy_eV_per_atom": -0.583, "energy_above_hull_meV_per_atom": 21, "cohesive_energy_eV_per_atom": 3.83, "band_gap_eV": 0.19, "gap_is_direct": false, "least_direct_gap_eV": 0.29, "density_g_per_cm3": 6.51, "volume_Å3_per_atom": 22.06, "magnetic_order": "antiferromagnetic", "kind_of_order_is_decided_in_this_method": true, "net_moment_μB_per_formula_unit": 0.0, "formation_energy_with_spin_orbit_eV_per_atom": -0.58, "band_gap_with_spin_orbit_eV": 0.09, "dimensions_of_bonding": 2, "is_polar": false, "nearest_neighbours_Å": {"Mn–Se": 2.48, "Pt–Se": 2.5}, "neighbours": {"Mn": "6 Se (2 at 2.48 and 4 at 2.49 Å) [MnSe₆ octahedron]", "Pt": "6 Se (4 at 2.50 and 2 at 2.51 Å) [PtSe₆ octahedron]", "Se1": "2 Mn at 2.49 Å and 1 Pt at 2.51 Å", "Se2": "3 Mn (1 at 2.48 and 2 at 2.49 Å)", "Se3": "1 Mn at 2.48 Å and 2 Pt at 2.50 Å"}, "shortest_distances_of_other_pairs_Å": {"Mn–Mn": 3.54, "Pt–Pt": 3.6, "Mn–Pt": 3.61}, "lowest_mixture_of_other_formulas": [{"formula": "MnSe2", "space_group": "P-3m1", "share_of_atoms": 0.667, "formation_energy_eV_per_atom": -0.685, "structure_is_by_analogy": true}, {"formula": "PtSe2", "space_group": "P-3m1", "share_of_atoms": 0.333, "formation_energy_eV_per_atom": -0.443, "structure_is_from": "the Materials Project"}], "energy_above_that_mixture_meV_per_atom": 21}, "structure": {"cell": {"a": 15.77, "b": 3.601, "c": 7.211, "beta": 104.14}, "sites": [["Mn", "4i", 0.3316, 0, 0.6649], ["Pt", "2a", 0, 0, 0], ["Se", "4i", 0.1641, 0, 0.0948], ["Se", "4i", 0.1696, 0, 0.5735], ["Se", "4i", 0.4939, 0, 0.7567]], "relaxed_in": "r²SCAN+rVV10", "before_relaxation": {"source": "a calculated one from the Alexandria database", "space_group": "C2/m", "cell": {"a": 16.681, "b": 3.628, "c": 7.722, "beta": 108.84}, "sites": [["Mn", "4i", 0.3305, 0, 0.6631], ["Pt", "2a", 0, 0, 0], ["Se", "4i", 0.1606, 0, 0.1089], ["Se", "4i", 0.1737, 0, 0.5621], ["Se", "4i", 0.4883, 0, 0.7663]]}}, "notes_on_the_results": {"notes": ["Through its 6 Se, Mn shares edges with 4 Mn and 2 Pt. Through its 6 Se, Pt shares edges with 4 Mn and 2 Pt.", "The strongest bonds, judged by their lengths, form layers, and the shortest contact between those is Se–Se at 3.75 Å.", "The MnSe₂ in the mixture lies 50 meV per atom below a measured form, which is in space group Pa-3 (COD 1010097).", "Calculated moments can open a gap as narrow as this crystal's in one that is really a metal, as r²SCAN's do in TaSe₂, though a real gap may also be wider."]}, "run_times": {"relaxation_and_ground_state": ["The learned potential PET-OMat, first guess at the structure, which DFT may not use (9 atoms): 10 s on 4 vCPUs (AMD EPYC).", "r²SCAN+rVV10 single point (9 atoms, 60 k-points, spin-polarised): 17 s on 4 vCPUs (AMD EPYC).", "r²SCAN+rVV10 single point, 23 runs (spin-polarised, light settings): from 11 s (9 atoms, 240 k-points) to 39 s (18 atoms, 144 k-points) on 16 vCPUs (AMD EPYC), summing to 8.0 min.", "r²SCAN+rVV10 relaxation, 6 runs (spin-polarised): from 20 s (9 atoms, 200 k-points, 5 steps) to 68 s (18 atoms, 300 k-points, 2 steps) on 16 vCPUs (AMD EPYC), summing to 3.9 min.", "r²SCAN+rVV10 single point with band energies, 4 runs (18 atoms, spin-polarised): from 21 s (48 k-points, bands at 14 k-points) to 75 s (300 k-points, bands at 112 k-points) on 16 vCPUs (AMD EPYC), summing to 3.9 min.", "r²SCAN+rVV10+SOC single point with band energies (18 atoms, 48 k-points, bands at 14 k-points): 5.3 min on 16 vCPUs (AMD EPYC).", "Together these used 5.6 vCPU-hours."]}}